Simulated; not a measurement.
{"formula": "Sc4SiS3", "space_group": "I4/mmm", "property": "Bader charges", "method": {"name": "r²SCAN, with Bader's analysis of the density", "program": "our DFT code", "known_error": "In our tests on over 100 crystals, our DFT code's and VASP's mean charges of an element differed by 0.01 e in the median, and by about 0.3 e at most, in perchlorates, where our DFT code's match a calculation with all the electrons."}, "notes": ["A Bader charge is not an oxidation state: in a salt it's usually smaller, and in an alloy it also counts how the atoms share the space.", "Our own script averages the atoms' charges, and gives any maximum of the density on a bond between two like atoms of a non-metal or metalloid to those atoms.", "Electrons between the atoms, as in an electride, count as an atom's unless the density has a maximum there."], "structure": {"cell": {"a": 5.274, "c": 10.594}, "sites": [["Sc", "4c", 0, 0.5, 0], ["Sc", "4e", 0, 0, 0.2463], ["Si", "2a", 0, 0, 0], ["S", "2b", 0, 0, 0.5], ["S", "4d", 0, 0.5, 0.25]], "relaxed_in": "r²SCAN", "starting_structure": "a calculated one from the Alexandria database"}, "values": {"mean_charges_e": {"Sc": 1.63, "Si": -1.91, "S": -1.54}, "mean_basin_volumes_Å3": {"Sc": 10.9, "Si": 28.4, "S": 25.1}}, "ground_state": {"method": "r²SCAN", "program": "our DFT code", "energy_above_hull_meV_per_atom": 0, "magnetic_order": "none"}, "run_times": {"this_property": ["Our DFT code, r²SCAN single point with Bader charges (8 atoms, 600 k-points): 9 s on 4 vCPUs (AMD EPYC)."]}}